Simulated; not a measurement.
{"material": "P-62m Pd₂Si(11-21) on Pmmn Cu₃Sn(100)", "family": "joints between two conductors", "design": {"substrate": "Cu3Sn", "film": "Pd2Si", "fit": 1}, "method": "One abrupt interface between two stoichiometric slabs in vacuum, at 0 K, with the film strained to the substrate. Indices are on the axes of each space group's standard setting. Each crystal was relaxed beforehand in r²SCAN+rVV10 in VASP. The learned potential PET-MAD ranked its faces and endings, and with D3 chose the arrangement, and but for magnetic metals and some other magnets set the film's thinning and inner displacements and each slab's far face, which DFT holds as they are. r²SCAN+rVV10 in our DFT code (PAW, 480 eV, dipole correction) relaxed up to 6 Å on each side of the interface, and the same atoms of each slab alone, for up to three pairs of endings. The values are those of the pair with the highest work of separation less the cost of its two cuts, which is the potential's less what the bare slabs gain in DFT.", "check_against_measurements": {"summary": "The works were compared with published values for 30 pairs. The 6 pairs of solid elements, whose values rest on estimated surface energies, were 0.27 J/m² off (root mean square), but the 24 of a metal on a carbide, nitride or boride, mostly measured as liquid drops and then raised by 28% (the median by which the solid metals' calculated surface energies exceed their liquids' measured surface tensions), were 1.3 J/m² too high on average, and their differences hardly beat predicting none (1.15 against 1.26 J/m²). The work functions of 41 faces, nearly all of elements, were 0.31 eV off, and 0.11 eV too low on average. Works between other compounds, and the distance, are unchecked. About a fifth of the library was added after this comparison: most of its magnets, ordered alloys and semimetals, every crystal of over 24 atoms, and those with Pr, Nd or a noble gas.", "properties": {"work of separation": {"bar": "missed, with an error in a change of 1.18 J/m², against a bar of 0.45 and 1.44 for predicting no change", "least_change_taken_as_resolved": "1.45 J/m²"}, "contact potential": {"bar": "missed, with an error in a change of 0.41 eV, against a bar of 0.30 and 0.82 for predicting no change", "least_change_taken_as_resolved": "0.45 eV"}}}, "warnings": ["Nothing tests how far the two crystals would react in time, or whether this interface could be grown. Other faces, endings or oxygen contents can give very different values."], "substrate": {"formula": "Cu3Sn", "space_group": "Pmmn", "lattice_lengths_A": [4.282, 5.459, 4.757], "face": "(100)", "cells_in_the_ending": 1, "outer_planes_before_relaxing": "Cu₃Sn, Cu₃Sn at 2.1 Å", "on_the_relaxed_bare_face": "each element's outermost atom lies at a depth of 0.0 Å for Sn and 0.3 Å for Cu", "bare_work_function_eV": 4.73}, "film": {"formula": "Pd2Si", "space_group": "P-62m", "lattice_lengths_A": [6.466, 6.466, 3.492], "face": "(11-21)", "cells_in_the_ending": 1, "outer_planes_before_relaxing": "Pd₂Si₂, Pd₃ at 0.6 Å, PdSi at 1.2 Å, Pd₂Si₂ at 2.5 Å", "on_the_relaxed_bare_face": "each element's outermost atom lies at a depth of 0.0 Å for Pd and 0.0 Å for Si", "note": "The lattice lengths are the unstrained crystal's, and the bare levels the strained film's.", "bare_work_function_eV": 5.08}, "fit": "1 cell of Pd₂Si(11-21) on 2 of Cu₃Sn(100), with [1-213] along [01-1], in 51.9 Å² and 93 atoms; the film is strained by +0.0% and −2.5% in the plane and +1.8% along its normal", "values": {"work_of_separation_J_per_m2": 2.59, "shortest_distance_across_A": 2.34, "contact_potential_eV": 0.36}, "standard_errors": {}, "definitions": {"work_of_separation_J_per_m2": "The energy to part the interface into two relaxed slabs, with the film still strained.", "shortest_distance_across_A": "The shortest distance between an atom of the substrate and one of the film.", "contact_potential_eV": "The film's work function less the substrate's, on the bare faces that join."}, "search": ["the learned potential PET-MAD, with D3's dispersion, relaxed 32 placings, and has a work of separation of 2.88 J/m² for this one", "Cu₃Sn ends, before relaxing and in one cell of its face, in Cu₃Sn, Cu₃Sn at 2.1 Å", "Pd₂Si ends, before relaxing and in one cell of its face, in Pd₂Si₂, Pd₃ at 0.6 Å, PdSi at 1.2 Å, Pd₂Si₂ at 2.5 Å"], "other_endings": [], "bonding": "shortest distance across 2.34 Å (Si–Cu, the film's atom first); contacts within 1.17 times their covalent radii and 0.7 Å of both atoms' shortest: Si–Cu 7.7 per nm² at 2.34–2.47 Å, Pd–Cu 23.1 per nm² at 2.61–2.99 Å, Pd–Sn 7.7 per nm² at 2.76–2.89 Å", "structure": {"cell_A": [[4.757, 5.459, 0.0], [-4.757, 5.459, 0.0], [0.0, 0.0, 38.4]], "symbols": "Cu Cu Cu Sn Cu Cu Cu Sn Cu Cu Cu Sn Cu Cu Cu Sn Cu Cu Cu Sn Cu Cu Cu Sn Cu Cu Cu Sn Cu Cu Cu Sn Cu Cu Cu Sn Cu Cu Cu Sn Cu Cu Cu Sn Cu Cu Cu Sn Si Pd Pd Pd Pd Pd Pd Si Si Si Pd Pd Pd Pd Pd Pd Si Si Si Pd Pd Pd Pd Pd Pd Si Si Si Pd Pd Pd Pd Pd Pd Si Si Si Pd Pd Pd Pd Pd Pd Si Si", "substrate_atoms": 48, "positions_from_the_learned_potential_A": [[-0.94, 5.46, 7.84], [-3.13, 6.87, 7.84], [1.63, 4.05, 7.84], [-0.77, 8.19, 7.5], [0.87, 2.73, 9.91], [-1.6, 6.88, 9.89], [3.16, 4.04, 9.89], [-3.98, 5.46, 9.9], [-0.96, 5.46, 12.01], [-3.12, 6.85, 12.02], [1.64, 4.07, 12.02], [-0.75, 8.19, 12.06], [0.97, 2.72, 14.15], [-1.64, 6.79, 14.16], [3.11, 4.12, 14.14], [-4.01, 5.46, 14.17], [-0.9, 5.46, 16.28], [-3.1, 6.81, 16.31], [1.6, 4.06, 16.26], [-0.75, 8.21, 16.24], [0.92, 2.67, 18.39], [-1.54, 6.86, 18.39], [3.04, 4.07, 18.34], [-4.15, 5.45, 18.51], [3.82, 5.46, 7.84], [1.63, 6.87, 7.84], [-3.13, 4.05, 7.84], [-0.77, 2.73, 7.5], [0.87, 8.19, 9.91], [3.15, 6.88, 9.89], [-1.6, 4.04, 9.89], [0.78, 5.46, 9.9], [3.8, 5.46, 12.01], [1.64, 6.85, 12.02], [-3.12, 4.07, 12.02], [-0.75, 2.73, 12.06], [0.97, 8.2, 14.16], [3.11, 6.79, 14.14], [-1.64, 4.13, 14.16], [0.75, 5.46, 14.14], [3.74, 5.46, 16.27], [1.6, 6.85, 16.26], [-3.1, 4.11, 16.31], [-0.75, 2.71, 16.24], [0.92, 8.24, 18.39], [3.04, 6.84, 18.33], [-1.56, 4.08, 18.38], [0.74, 5.45, 18.46], [4.27, 5.44, 30.84], [-2.9, 5.44, 30.9], [-0.16, 5.44, 30.37], [2.38, 6.86, 30.44], [2.38, 4.02, 30.44], [0.35, 8.78, 29.84], [0.35, 2.1, 29.85], [-1.77, 7.27, 29.9], [-1.76, 3.61, 29.91], [1.5, 5.44, 28.65], [3.9, 5.44, 28.42], [-2.82, 5.44, 28.06], [-0.38, 6.88, 27.95], [-0.39, 4.0, 27.96], [2.31, 3.23, 27.68], [2.31, 7.64, 27.67], [0.21, 1.79, 27.32], [0.22, 9.09, 27.32], [-1.05, 5.44, 26.15], [1.4, 5.43, 26.13], [4.15, 5.43, 25.66], [-2.92, 6.88, 25.6], [-2.91, 4.0, 25.6], [-0.19, 3.31, 25.18], [-0.19, 7.57, 25.17], [2.45, 7.25, 25.03], [2.45, 3.63, 25.02], [-3.69, 5.44, 23.79], [-1.27, 5.44, 23.62], [1.52, 5.45, 23.27], [-0.79, 1.41, 23.21], [-0.8, 9.47, 23.2], [1.88, 8.67, 22.89], [1.89, 2.2, 22.88], [-0.15, 7.23, 22.55], [-0.15, 3.65, 22.55], [3.27, 5.44, 21.32], [-3.78, 5.43, 21.32], [-1.03, 5.45, 20.73], [1.45, 6.84, 20.72], [1.44, 4.05, 20.73], [-0.63, 8.67, 20.53], [-0.62, 2.2, 20.53], [-2.64, 7.3, 20.4], [-2.62, 3.58, 20.4]], "relaxed_positions_A": [[-0.94, 5.46, 7.84], [-3.13, 6.87, 7.84], [1.63, 4.05, 7.84], [-0.77, 8.19, 7.5], [0.87, 2.73, 9.91], [-1.6, 6.88, 9.89], [3.16, 4.04, 9.89], [-3.98, 5.46, 9.9], [-0.96, 5.46, 12.01], [-3.12, 6.85, 12.02], [1.64, 4.07, 12.02], [-0.75, 8.19, 12.06], [0.97, 2.72, 14.17], [-1.66, 6.79, 14.18], [3.1, 4.13, 14.16], [-4.03, 5.46, 14.2], [-0.91, 5.46, 16.32], [-3.08, 6.81, 16.35], [1.61, 4.05, 16.3], [-0.73, 8.2, 16.28], [0.93, 2.67, 18.45], [-1.55, 6.85, 18.44], [3.04, 4.07, 18.37], [-4.15, 5.46, 18.54], [3.82, 5.46, 7.84], [1.63, 6.87, 7.84], [-3.13, 4.05, 7.84], [-0.77, 2.73, 7.5], [0.87, 8.19, 9.91], [3.15, 6.88, 9.89], [-1.6, 4.04, 9.89], [0.78, 5.46, 9.9], [3.8, 5.46, 12.01], [1.64, 6.85, 12.02], [-3.12, 4.07, 12.02], [-0.75, 2.73, 12.06], [0.98, 8.19, 14.17], [3.1, 6.78, 14.16], [-1.66, 4.12, 14.18], [0.73, 5.46, 14.17], [3.72, 5.46, 16.31], [1.6, 6.86, 16.3], [-3.08, 4.1, 16.35], [-0.73, 2.71, 16.28], [0.93, 8.24, 18.45], [3.03, 6.84, 18.37], [-1.56, 4.07, 18.43], [0.73, 5.45, 18.53], [4.25, 5.44, 30.92], [-2.92, 5.44, 30.98], [-0.18, 5.45, 30.45], [2.36, 6.86, 30.52], [2.36, 4.02, 30.52], [0.33, 8.78, 29.92], [0.33, 2.1, 29.93], [-1.79, 7.27, 29.98], [-1.79, 3.62, 29.99], [1.47, 5.44, 28.73], [3.88, 5.44, 28.5], [-2.85, 5.45, 28.14], [-0.41, 6.88, 28.03], [-0.41, 4.01, 28.04], [2.28, 3.23, 27.76], [2.29, 7.65, 27.76], [0.19, 1.8, 27.4], [0.19, 9.09, 27.41], [-1.08, 5.45, 26.23], [1.38, 5.44, 26.22], [4.13, 5.44, 25.74], [-2.94, 6.88, 25.68], [-2.94, 4.01, 25.68], [-0.23, 3.3, 25.25], [-0.22, 7.58, 25.25], [2.4, 7.24, 25.08], [2.4, 3.64, 25.08], [-3.7, 5.44, 23.88], [-1.28, 5.44, 23.71], [1.52, 5.45, 23.33], [-0.8, 1.42, 23.27], [-0.8, 9.47, 23.27], [1.87, 8.69, 22.95], [1.87, 2.2, 22.95], [-0.15, 7.23, 22.61], [-0.15, 3.66, 22.61], [3.29, 5.44, 21.39], [-3.79, 5.44, 21.4], [-1.03, 5.45, 20.82], [1.46, 6.84, 20.79], [1.46, 4.05, 20.79], [-0.63, 8.67, 20.58], [-0.62, 2.21, 20.59], [-2.65, 7.29, 20.45], [-2.63, 3.59, 20.45]], "largest_force_eV_per_A": 0.018}, "run_times": ["structure search with the learned potential PET-MAD and D3 (93 atoms): 178 s on 16 vCPUs (AMD EPYC).", "r²SCAN+rVV10 relaxation of a slab in our DFT code, 3 runs (45 to 93 atoms): 40 to 107 s each on 16 vCPUs (AMD EPYC).", "r²SCAN+rVV10 single point of a slab in our DFT code, 3 runs (45 to 93 atoms): 71 to 669 s each on 16 vCPUs (AMD EPYC, Intel Xeon)."]}